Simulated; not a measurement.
{"formula": "LaAu2Ga2Sn", "space_group": "P-3m1", "property": "plasma frequency and Fermi velocity", "method": {"name": "r²SCAN", "program": "The DFT code and BoltzTraP2 26.3.1", "known_error": "In our tests on 28 metals, its plasma frequencies missed the measured ones by 13% in the median and were mostly too high, most of all in the magnets Fe and FeSn, at 1.7 and 2.6 times the measured."}, "notes": ["BoltzTraP2 interpolated the bands from 506 irreducible k-points. The sums over the Fermi surface are at 300 K, without spin–orbit coupling. The plasma frequency is Drude's, unscreened. All electrons are taken to have one mean free path λ, which isn't calculated. Correlations that make electrons heavier are left out.", "The remaining notes are on the crystal's structure and ground state.", "r²SCAN puts grey tin, the reference for Sn, about 0.1 eV per atom too far below white tin, the metal (against the real difference in Mehl et al., arXiv:2010.07168). So a metal's formation energy can be about 0.1 eV too high for each Sn atom, as our fit to measured intermetallics also finds, with a wide scatter. That changes its energy above the hull only where elemental Sn is a competing phase."], "structure": {"cell": {"a": 4.537, "c": 7.312}, "sites": [["La", "1a", 0, 0, 0], ["Au", "2d", "1/3", "2/3", 0.2901], ["Ga", "2d", "1/3", "2/3", 0.748], ["Sn", "1b", 0, 0, 0.5]], "relaxed_in": "r²SCAN", "starting_structure": "a calculated one from the Alexandria database"}, "values": {"plasma_frequency_eV": 4.94, "rms_fermi_velocity_1e5_m_per_s": 7.26, "resistivity_times_mean_free_path_1e-16_ohm_m2": 15.6, "lowest_plasma_frequency_eV": 3.92, "highest_plasma_frequency_eV": 5.38, "resistivity_times_mean_free_path_along_best_axis_1e-16_ohm_m2": 13.5, "resistivity_times_mean_free_path_along_worst_axis_1e-16_ohm_m2": 22.5}, "ground_state": {"method": "r²SCAN", "program": "dft", "energy_above_hull_meV_per_atom": 116, "magnetic_order": "none"}, "notes_on_the_results": {"notes": ["The plasma frequency is 5.38 eV in the ab plane and 3.92 along c, with a root mean square of 4.94. On their own k-mesh, these sums have 0.39 states per eV and atom at the Fermi level.", "The resistivity times λ is 13.5 × 10⁻¹⁶ Ω m² in the ab plane and 22.5 along c, with a harmonic mean of 15.6."]}, "run_times": {"this_property": ["r²SCAN single point with band energies, 2 runs (6 atoms, 450 k-points): 28 s (bands at 80 k-points) and 41 s (bands at 202 k-points) on 4 vCPUs (Intel Xeon).", "r²SCAN single point with band energies, 3 runs (6 atoms, 450 k-points): from 11 s (bands at 320 k-points) to 14 s (bands at 506 k-points) on 16 vCPUs (AMD EPYC), summing to 36 s.", "BoltzTraP2, band interpolation and Boltzmann transport, 3 runs (6 atoms, 6 bands): from 10 s (80 irreducible k-points) to 12 s (506 irreducible k-points) on 4 vCPUs (Intel Xeon), summing to 33 s.", "Together these used 16 vCPU-minutes."]}}